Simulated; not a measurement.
{"formula": "Li3CrO4", "space_group": "P2_12_12_1", "property": "phonon spectrum", "method": {"name": "harmonic phonons by finite displacements in r²SCAN+U", "program": "The DFT code for the forces and phonopy 4.13 for the interpolation, with our own scripts for the force constants and sums", "known_error": "In our tests of r²SCAN on magnetic insulators, mostly with a U, the highest optical frequency at Γ, without any longitudinal shift, was typically 1% from the measured one and at worst 35% (17 crystals), and the entropy, which lacks the spins' part, up to 22% too low (4)."}, "notes": ["The force constants are from frozen waves at 8 distinct wavevectors, on a superlattice that is at least 10 Å across.", "The LO–TO splitting is from Born charges and ε∞ found by perturbation theory with PBEsol+U, on the crystal as relaxed in PBEsol+U, with a U of 2.8 eV on Cr, so the longitudinal modes and the highest frequency are less sure than the rest.", "The optical frequencies at Γ are without the shift of the longitudinal modes.", "The sums over the modes are given whether or not the crystal survives to each temperature, and leave out anharmonicity, thermal expansion and the spins' part.", "An instability between the calculated wavevectors could be missed, as could a weak one to a uniform strain.", "The Debye temperature is that of a Debye spectrum with the same mean frequency, and can lie far from the usual one, which rests on the sound waves.", "The dispersion's lines are in the reciprocal axes of the conventional cell, and run from Γ up to the wave that doubles the primitive cell. A point with * is interpolated, which is least sure for the lowest branches, and can make a real mode imaginary. At ζ = 0 the longitudinal modes have their shift for that direction. Only the lowest and the highest modes are listed, and … stands for the rest.", "Wavevectors q are in the reciprocal axes of the conventional cell.", "The remaining notes are on the crystal's structure and ground state.", "r²SCAN+U can choose the wrong magnetic order, or give one to a crystal that really has none.", "With a U, an order of the d orbitals can distort a crystal far more than it really does."], "caution": "Some of these results are doubtful; see the notes after them.", "values": {"has_imaginary_modes": false, "highest_frequency_cm-1": 919, "optical_frequencies_at_gamma_cm-1": [80, 92, 121, 126, 126, 130, 137, 144, 156, 163, 165, 182, 196, 208, 211, 219, 225, 237, 238, 244, 246, 258, 268, 281, 292, 295, 299, 303, 305, 305, 317, 318, 321, 328, 331, 340, 342, 346, 350, 350, 355, 359, 367, 372, 375, 384, 384, 388, 405, 411, 414, 420, 434, 435, 442, 444, 455, 457, 461, 462, 469, 471, 477, 481, 482, 484, 488, 489, 489, 490, 497, 498, 499, 506, 509, 511, 571, 749, 761, 768, 774, 775, 780, 781, 798, 818, 826, 839, 846, 854, 858, 859, 918], "highest_longitudinal_frequency_at_gamma_cm-1": 919, "frequencies_at_zone_boundary_cm-1": {"q = (0, 0, 1/2)": [51, 51, 56, 56, 95, 95, 132, 132, 146, 146, 153, 153, 160, 160, 185, 185, 195, 195, 221, 221, 230, 230, 243, 243, 280, 280, 287, 287, 295, 295, 301, 301, 309, 309, 319, 319, 327, 327, 340, 340, 349, 349, 355, 355, 371, 371, 377, 377, 388, 388, 394, 394, 411, 411, 423, 423, 440, 440, 451, 451, 459, 459, 469, 469, 480, 480, 482, 482, 489, 489, 492, 492, 497, 497, 500, 500, 509, 509, 567, 567, 753, 753, 773, 773, 777, 777, 794, 794, 826, 826, 843, 843, 857, 857, 916, 916], "q = (0, 1/2, 1/2)": [89, 89, 92, 92, 112, 112, 112, 112, 165, 165, 170, 170, 182, 182, 186, 186, 225, 225, 228, 228, 244, 244, 253, 253, 265, 265, 267, 267, 289, 289, 292, 292, 308, 308, 312, 312, 325, 325, 340, 340, 353, 353, 355, 355, 364, 364, 371, 371, 382, 382, 393, 393, 400, 400, 404, 404, 445, 445, 450, 450, 462, 462, 466, 466, 480, 480, 483, 483, 483, 483, 494, 494, 504, 504, 505, 505, 537, 537, 538, 538, 753, 753, 778, 778, 795, 795, 801, 801, 808, 808, 816, 816, 887, 887, 903, 903], "q = (0, 1/2, 0)": [96, 96, 103, 103, 109, 109, 118, 118, 152, 152, 168, 168, 182, 182, 191, 191, 220, 220, 222, 222, 237, 237, 256, 256, 272, 272, 279, 279, 289, 289, 295, 295, 299, 299, 312, 312, 320, 320, 343, 343, 353, 353, 356, 356, 363, 363, 367, 367, 384, 384, 388, 388, 405, 405, 418, 418, 435, 435, 452, 452, 462, 462, 470, 470, 479, 479, 482, 482, 488, 488, 491, 491, 496, 496, 509, 509, 524, 524, 550, 550, 759, 759, 775, 775, 790, 790, 802, 802, 806, 806, 821, 821, 884, 884, 904, 904], "q = (1/2, 0, 0)": [98, 98, 114, 114, 118, 118, 135, 135, 138, 138, 154, 154, 161, 161, 167, 167, 183, 183, 186, 186, 200, 200, 234, 234, 249, 249, 256, 256, 266, 266, 277, 277, 305, 305, 309, 309, 324, 324, 332, 332, 352, 352, 369, 369, 381, 381, 388, 388, 402, 402, 412, 412, 421, 421, 435, 435, 444, 444, 456, 456, 464, 464, 467, 467, 474, 474, 483, 483, 484, 484, 490, 490, 496, 496, 502, 502, 526, 526, 556, 556, 774, 774, 781, 781, 797, 797, 815, 815, 818, 818, 846, 846, 865, 865, 894, 894], "q = (1/2, 0, 1/2)": [99, 99, 120, 120, 123, 123, 133, 133, 137, 137, 155, 155, 161, 161, 170, 170, 183, 183, 188, 188, 193, 193, 233, 233, 240, 240, 261, 261, 269, 269, 274, 274, 295, 295, 308, 308, 328, 328, 332, 332, 353, 353, 377, 377, 380, 380, 396, 396, 403, 403, 409, 409, 412, 412, 434, 434, 446, 446, 453, 453, 463, 463, 468, 468, 474, 474, 483, 483, 486, 486, 492, 492, 498, 498, 503, 503, 525, 525, 553, 553, 776, 776, 779, 779, 798, 798, 816, 816, 818, 818, 842, 842, 868, 868, 894, 894], "q = (1/2, 1/2, 0)": [106, 106, 108, 108, 129, 129, 133, 133, 143, 143, 171, 171, 171, 171, 191, 191, 192, 192, 194, 194, 208, 208, 214, 214, 250, 250, 272, 272, 277, 277, 285, 285, 308, 308, 311, 311, 326, 326, 328, 328, 354, 354, 355, 355, 372, 372, 382, 382, 390, 390, 390, 390, 419, 419, 425, 425, 438, 438, 461, 461, 465, 465, 466, 466, 476, 476, 480, 480, 491, 491, 495, 495, 499, 499, 504, 504, 523, 523, 557, 557, 784, 784, 785, 785, 804, 804, 806, 806, 819, 819, 829, 829, 879, 879, 896, 896], "q = (1/2, 1/2, 1/2)": [109, 109, 109, 109, 137, 137, 137, 137, 146, 146, 146, 146, 172, 172, 172, 172, 193, 193, 193, 193, 223, 223, 223, 223, 266, 266, 266, 266, 278, 278, 278, 278, 311, 311, 311, 311, 326, 326, 326, 326, 353, 353, 353, 353, 374, 374, 374, 374, 391, 391, 391, 391, 422, 422, 422, 422, 451, 451, 451, 451, 466, 466, 466, 466, 478, 478, 478, 478, 494, 494, 494, 494, 499, 499, 499, 499, 541, 541, 541, 541, 787, 787, 787, 787, 804, 804, 804, 804, 823, 823, 823, 823, 888, 888, 888, 888]}, "dispersion_cm-1": {"(ζ, 0, 0)": {"ζ = 0": [0, 0, 0, 80, 92, 121, 126, 126, 130, 137, 144, 156, 164, 165, 182, 196, 208, "…", 854, 858, 859, 871, 919], "ζ = 1/4*": [59, 65, 93, 99, 103, 106, 128, 131, 132, 147, 150, 156, 159, 170, 173, "…", 856, 858, 869, 875, 908], "ζ = 1/2": [98, 98, 114, 114, 117, 117, 135, 135, 138, 138, 154, 154, 161, 161, 167, 167, 183, 183, 186, 186, 200, 200, 234, 234, 249, 249, 256, 256, 266, 266, "…", 815, 815, 818, 818, 846, 846, 865, 865, 894, 894]}, "(0, ζ, 0)": {"ζ = 0": [0, 0, 0, 80, 92, 121, 126, 127, 129, 137, 144, 156, 163, 165, 182, 196, 208, "…", 846, 858, 859, 884, 918], "ζ = 1/4*": [47, 54, 83, 88, 100, 124, 126, 140, 143, 147, 153, 153, 171, 177, 179, "…", 835, 872, 873, 892, 916], "ζ = 1/2": [96, 96, 103, 103, 109, 109, 118, 118, 152, 152, 168, 168, 182, 182, 191, 191, 220, 220, 222, 222, 237, 237, 256, 256, 272, 272, 279, 279, 289, 289, "…", 802, 802, 806, 806, 821, 821, 884, 884, 904, 904]}, "(0, 0, ζ)": {"ζ = 0": [0, 0, 0, 80, 93, 121, 126, 126, 129, 137, 144, 156, 163, 165, 182, 196, 208, "…", 846, 854, 859, 905, 918], "ζ = 1/4*": [27, 28, 50, 71, 80, 122, 126, 131, 133, 146, 150, 155, 155, 163, 181, "…", 845, 855, 859, 910, 918], "ζ = 1/2": [51, 51, 56, 56, 95, 95, 132, 132, 146, 146, 153, 153, 160, 160, 185, 185, 195, 195, 221, 221, 230, 230, 243, 243, 280, 280, 287, 287, 295, 295, "…", 794, 794, 826, 826, 843, 843, 857, 857, 916, 916]}}, "density_of_states": {"bin_width_cm-1": 50, "percent_of_modes": [0, 3, 7, 9, 6, 8, 10, 10, 7, 16, 6, 1, 0, 0, 0, 7, 6, 3, 1]}, "mean_frequency_cm-1": 413, "mean_frequency_by_element_cm-1": {"Li": 405, "Cr": 385, "O": 426}, "debye_temperature_of_the_mean_frequency_K": 792, "widest_gap_cm-1": 177, "branch_groups": [{"branches": 80, "range_cm-1": [0, 572], "kinetic_energy_percent": {"O": 45, "Li": 45, "Cr": 11}}, {"branches": 16, "range_cm-1": [749, 919], "kinetic_energy_percent": {"O": 76, "Cr": 22}}], "zero_point_energy_meV_per_atom": 76.8, "vibrational_free_energy_meV_per_atom": {"50 K": 77, "100 K": 76, "200 K": 69, "298 K": 56, "600 K": -18, "1000 K": -171}, "vibrational_entropy_J_per_K_mol_atoms": {"50 K": 0.7, "100 K": 3.1, "200 K": 9.7, "298 K": 16.0, "600 K": 30.4, "1000 K": 42.4}, "isochoric_heat_capacity_J_per_K_mol_atoms": {"50 K": 1.7, "100 K": 5.9, "200 K": 13.5, "298 K": 17.9, "600 K": 22.6, "1000 K": 24.0}, "isochoric_specific_heat_at_298_K_J_per_g_K": 1.04, "mean_on_site_force_constant_N_per_m": {"Li": 72, "Cr": 733, "O": 232}, "rms_displacement_along_one_axis_at_298_K_Å": {"Li": 0.116, "Cr": 0.079, "O": 0.1}, "rms_displacement_along_one_axis_at_0_K_Å": {"Li": 0.083, "Cr": 0.04, "O": 0.061}, "rms_displacement_by_axis_at_298_K_Å": {"Li": {"a": 0.125, "b": 0.11, "c": 0.111}, "Cr": {"a": 0.079, "b": 0.078, "c": 0.079}, "O": {"a": 0.105, "b": 0.096, "c": 0.097}}}, "structure": {"cell": {"a": 5.026, "b": 6.281, "c": 10.775}, "sites": [["Li", "4a", 0.1872, 0.2465, 0.4156], ["Li", "4a", 0.1926, 0.754, 0.4168], ["Li", "4a", 0.1973, 0.0034, 0.172], ["Cr", "4a", 0.1847, 0.4974, 0.6637], ["O", "4a", 0.1548, 0.9981, 0.8375], ["O", "4a", 0.1993, 0.2818, 0.0896], ["O", "4a", 0.2043, 0.4972, 0.3122], ["O", "4a", 0.2146, 0.7256, 0.0879]], "relaxed_in": "r²SCAN+U (U = 1 eV on Cr)", "starting_structure": "a calculated one from the Materials Cloud three-dimensional crystals database, as copied in the data set Massive Atomic Diversity"}, "ground_state": {"method": "r²SCAN+U", "program": "dft", "energy_above_hull_meV_per_atom": 6, "magnetic_order": "ferromagnetic"}, "notes_on_the_results": {"notes": ["The zone's boundary is listed only where a wave doubles the cell. The softest mode there has 47% of its kinetic energy on O, 39% on Cr and 14% on Li, and moves the atoms mostly along b.", "The forces are those of its calculated ferromagnetic order at 0 K.", "Its d or f orbitals are ordered, and how its modes split depends on which of their states the search found.", "The remaining notes are on the crystal's structure and ground state.", "The crystal's relaxation began in space group Pnma with 32 atoms in the primitive cell, and didn't keep that symmetry.", "The crystal lies 6 meV per atom above another structure of this formula, one from the Materials Project in space group Pmn2_1.", "In our tests on oxides of tetravalent or pentavalent Cr, so narrow a gap in r²SCAN with a U was typically a quarter of HSE06's. So it may be several times too narrow, though the only one that we could set against measurement was too wide."]}, "run_times": {"this_property": ["r²SCAN+U single point, 221 runs (spin-polarised): from 59 s (32 atoms, 192 k-points) to 9.4 min (64 atoms, 96 k-points) on 16 vCPUs, summing to 12 h.", "PBEsol+U single point, 2 runs (32 atoms, 36 k-points, spin-polarised): 37 to 44 s each on 4 vCPUs (AMD EPYC).", "PBEsol+U single point (32 atoms, 128 k-points, spin-polarised): 32 s on 16 vCPUs (AMD EPYC).", "PBEsol+U search for the lowest filling of the orbitals (32 atoms, 8 k-points, spin-polarised, light settings): 3.4 min on 4 vCPUs (AMD EPYC).", "PBEsol+U relaxation, 2 runs (32 atoms, spin-polarised): 21 s (120 k-points, 2 steps) and 55 s (60 k-points, 8 steps) on 16 vCPUs (AMD EPYC).", "PBEsol+U single point with band energies, 2 runs (32 atoms, 120 k-points, spin-polarised): 30 s (bands at 17 k-points) and 49 s (bands at 90 k-points) on 16 vCPUs (AMD EPYC).", "PBEsol+U DFPT permittivity and Born charges with their ground state (32 atoms, 120 k-points, further k-points of its own for the field's response, spin-polarised): 6.0 min on 16 vCPUs (AMD EPYC).", "phonopy, phonon spectrum and thermal properties from given force constants (32 atoms): 7 s on 4 vCPUs (AMD EPYC).", "phonopy, phonon density of states from given force constants (32 atoms): 3 s on 4 vCPUs (AMD EPYC).", "phonopy, phonon dispersion from given force constants (32 atoms): 2 s on 4 vCPUs (AMD EPYC).", "Together these used 193 vCPU-hours."]}}